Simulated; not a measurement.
{"formula": "ZnAl2Te2Se2", "space_group": "P1", "property": "phonon spectrum", "method": {"name": "harmonic phonons by finite displacements in r²SCAN+rVV10", "program": "The DFT code for the forces and phonopy 4.13 for the interpolation, with our own scripts for the force constants and sums", "known_error": "In our tests of r²SCAN on insulators without moments, the highest optical frequency at Γ, without any longitudinal shift, was typically 1.3% from the measured one (91 crystals) and the entropy at 298 K 1.2% (62), with nine in ten within about 6 and 4%, but one soft polar mode was 30% too low."}, "notes": ["The force constants are from frozen waves at 8 distinct wavevectors, on a superlattice that is at least 11 Å across.", "The LO–TO splitting is from Born charges and ε∞ found by perturbation theory with r²SCAN.", "The optical frequencies at Γ are without the shift of the longitudinal modes.", "The sums over the modes are given whether or not the crystal survives to each temperature, and leave out anharmonicity and thermal expansion.", "An instability between the calculated wavevectors could be missed, as could a weak one to a uniform strain.", "The Debye temperature is that of a Debye spectrum with the same mean frequency, and can lie far from the usual one, which rests on the sound waves.", "The dispersion's lines are in the reciprocal axes of the conventional cell, and run from Γ up to the wave that doubles the primitive cell. A point with * is interpolated, which is least sure for the lowest branches, and can make a real mode imaginary. At ζ = 0 the longitudinal modes have their shift for that direction.", "Wavevectors q are in the reciprocal axes of the conventional cell.", "The values leave out spin–orbit coupling.", "The remaining notes are on the crystal's structure and ground state.", "The gap in r²SCAN+rVV10 is typically 20 to 30% too narrow, by our tests.", "With spin–orbit coupling a gap in r²SCAN+rVV10 is usually too narrow, so it needn't be nearer the real one than the gap without."], "values": {"has_imaginary_modes": false, "highest_frequency_cm-1": 375, "optical_frequencies_at_gamma_cm-1": [72, 74, 91, 102, 105, 121, 123, 158, 176, 182, 186, 202, 290, 314, 318, 341, 345, 364], "highest_longitudinal_frequency_at_gamma_cm-1": 375, "frequencies_at_zone_boundary_cm-1": {"q = (1/2, 1/2, 1/2)": [46, 51, 58, 61, 63, 75, 89, 101, 122, 146, 166, 170, 177, 188, 202, 295, 318, 334, 337, 358, 371], "q = (0, 1/2, 1/2)": [46, 59, 70, 73, 82, 88, 94, 105, 114, 134, 147, 165, 179, 194, 199, 289, 316, 322, 345, 354, 374], "q = (1/2, 1/2, 0)": [46, 51, 57, 59, 68, 72, 90, 100, 122, 146, 159, 176, 180, 186, 203, 290, 326, 335, 339, 348, 375], "q = (1/2, 0, 1/2)": [47, 62, 66, 72, 83, 86, 99, 101, 115, 132, 149, 165, 181, 194, 198, 289, 312, 327, 345, 356, 369], "q = (1/2, 0, 0)": [49, 62, 68, 77, 81, 83, 89, 105, 118, 133, 139, 174, 180, 192, 200, 295, 310, 332, 337, 351, 375], "q = (0, 1/2, 0)": [54, 60, 66, 72, 80, 84, 93, 102, 119, 129, 144, 175, 180, 195, 197, 293, 314, 329, 343, 351, 368], "q = (0, 0, 1/2)": [58, 59, 67, 68, 72, 80, 82, 94, 102, 132, 161, 171, 176, 186, 203, 302, 304, 332, 358, 372, 372]}, "dispersion_cm-1": {"(ζ, 0, 0)": {"ζ = 0": [0, 0, 0, 72, 75, 91, 102, 105, 121, 123, 158, 179, 182, 186, 207, 298, 314, 323, 344, 357, 369], "ζ = 1/8*": [17, 23, 31, 73, 77, 87, 100, 104, 120, 125, 156, 178, 182, 188, 205, 298, 314, 323, 346, 356, 370], "ζ = 1/4*": [33, 43, 57, 73, 78, 82, 96, 104, 119, 126, 152, 177, 180, 191, 203, 296, 312, 324, 345, 354, 372], "ζ = 3/8*": [44, 57, 69, 75, 77, 82, 92, 104, 118, 128, 146, 175, 180, 192, 200, 295, 311, 328, 341, 352, 374], "ζ = 1/2": [49, 62, 68, 77, 81, 83, 89, 105, 118, 133, 139, 174, 180, 192, 200, 295, 310, 332, 337, 351, 375]}, "(0, ζ, 0)": {"ζ = 0": [0, 0, 0, 73, 74, 91, 102, 105, 122, 123, 159, 176, 183, 191, 203, 298, 315, 328, 341, 356, 369], "ζ = 1/8*": [17, 24, 28, 73, 76, 87, 101, 105, 120, 125, 158, 175, 183, 192, 202, 297, 314, 327, 342, 356, 368], "ζ = 1/4*": [33, 43, 53, 73, 78, 84, 96, 103, 119, 126, 155, 175, 182, 193, 200, 295, 313, 328, 343, 356, 368], "ζ = 3/8*": [46, 58, 66, 70, 78, 85, 93, 102, 119, 127, 148, 175, 180, 194, 198, 294, 313, 329, 343, 353, 368], "ζ = 1/2": [54, 60, 66, 72, 80, 84, 93, 102, 119, 129, 144, 175, 180, 195, 197, 293, 314, 329, 343, 351, 368]}, "(0, 0, ζ)": {"ζ = 0": [0, 0, 0, 72, 74, 91, 102, 105, 122, 123, 158, 176, 182, 186, 207, 307, 315, 323, 343, 355, 367], "ζ = 1/8*": [16, 20, 28, 72, 74, 88, 100, 103, 116, 128, 159, 176, 181, 185, 207, 306, 311, 327, 346, 358, 367], "ζ = 1/4*": [34, 37, 53, 71, 74, 84, 93, 97, 110, 132, 163, 173, 177, 185, 206, 304, 307, 330, 353, 363, 368], "ζ = 3/8*": [49, 52, 68, 69, 73, 81, 86, 92, 105, 133, 163, 171, 176, 186, 204, 302, 305, 332, 357, 369, 371], "ζ = 1/2": [58, 59, 67, 68, 72, 80, 82, 94, 102, 132, 161, 171, 176, 186, 203, 302, 304, 332, 358, 372, 372]}}, "density_of_states": {"bin_width_cm-1": 20, "percent_of_modes": [0, 1, 9, 15, 11, 6, 5, 5, 8, 8, 3, 0, 0, 0, 4, 5, 6, 8, 6]}, "mean_frequency_cm-1": 178, "mean_frequency_by_element_cm-1": {"Zn": 139, "Al": 297, "Te": 110, "Se": 146}, "debye_temperature_of_the_mean_frequency_K": 341, "widest_gap_cm-1": 77, "branch_groups": [{"branches": 15, "range_cm-1": [0, 208], "kinetic_energy_percent": {"Te": 38, "Se": 36, "Zn": 20}}, {"branches": 6, "range_cm-1": [285, 375], "kinetic_energy_percent": {"Al": 84}}], "zero_point_energy_meV_per_atom": 33.1, "vibrational_free_energy_meV_per_atom": {"50 K": 32, "100 K": 27, "200 K": 7, "298 K": -25, "600 K": -163, "1000 K": -406}, "vibrational_entropy_J_per_K_mol_atoms": {"50 K": 5.1, "100 K": 13.3, "200 K": 26.2, "298 K": 35.0, "600 K": 51.7, "1000 K": 64.3}, "isochoric_heat_capacity_J_per_K_mol_atoms": {"50 K": 8.6, "100 K": 15.4, "200 K": 21.2, "298 K": 23.0, "600 K": 24.4, "1000 K": 24.8}, "isochoric_specific_heat_at_298_K_J_per_g_K": 0.303, "mean_on_site_force_constant_N_per_m": {"Zn": 88, "Al": 154, "Te": 124, "Se": 128}, "rms_displacement_along_one_axis_at_298_K_Å": {"Zn": 0.118, "Al": 0.105, "Te": 0.103, "Se": 0.104}, "rms_displacement_along_one_axis_at_0_K_Å": {"Zn": 0.05, "Al": 0.053, "Te": 0.04, "Se": 0.044}, "rms_displacement_by_axis_at_298_K_Å": {"Zn": {"a": 0.118, "b": 0.116, "c": 0.117}, "Al": {"a": 0.107, "b": 0.106, "c": 0.102}, "Te": {"a": 0.106, "b": 0.101, "c": 0.104}, "Se": {"a": 0.103, "b": 0.106, "c": 0.098}}}, "structure": {"cell": {"a": 5.733, "b": 5.808, "c": 6.93, "alpha": 113.56, "beta": 114.03, "gamma": 90.07}, "sites": [["Zn", "1a", 0, 0, 0], ["Al", "1a", 0.502, 0.4652, 0.0053], ["Al", "1a", 0.726, 0.2356, 0.5032], ["Te", "1a", 0.1307, 0.6093, 0.7305], ["Te", "1a", 0.8967, 0.8536, 0.275], ["Se", "1a", 0.3724, 0.3689, 0.259], ["Se", "1a", 0.6094, 0.1067, 0.7481]], "relaxed_in": "r²SCAN+rVV10", "starting_structure": "a calculated one from the Open Quantum Materials Database"}, "ground_state": {"method": "r²SCAN+rVV10", "program": "dft", "energy_above_hull_meV_per_atom": 17, "magnetic_order": "none"}, "notes_on_the_results": {"notes": ["The zone's boundary is listed only where a wave doubles the cell. The softest mode there has 53% of its kinetic energy on Te, 20% on Se and 17% on Zn."]}, "run_times": {"this_property": ["r²SCAN+rVV10 single point, 190 runs: from 12 s (7 atoms, 192 k-points) to 28 s (14 atoms, 96 k-points) on 16 vCPUs (AMD EPYC), summing to 60 min.", "r²SCAN DFPT permittivity and Born charges with their ground state (7 atoms, 96 k-points, 180-point k-mesh for the density and further k-points of its own for the field's response): 61 s on 16 vCPUs (AMD EPYC).", "phonopy, phonon spectrum and thermal properties from given force constants (7 atoms): 3 s on 4 vCPUs (AMD EPYC).", "phonopy, phonon density of states from given force constants (7 atoms): 3 s on 4 vCPUs (AMD EPYC).", "phonopy, phonon dispersion from given force constants (7 atoms): 2 s on 4 vCPUs (AMD EPYC).", "Together these used 16 vCPU-hours."]}}